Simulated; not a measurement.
{"material": "amorphous SiO₂/largely crystalline HfO₂ with an oxide layer of 50% Ce and 50% Ti", "family": "dipole layers between amorphous silica and largely crystalline hafnia", "design": {"dopant": "Ti", "codopant": "Ce", "share": 50}, "added_cations_1e14_per_cm2": {"Ce": 3.63, "Ti": 3.63}, "method": "Learned potentials made this structure. NEP89 quenched the two films, and PET-MAD relaxed them, and then, with every mass set to 25 u, melted the middle of the stack at 5000 K, held it at 3200 K for 4.5 ps, cooled it to 1400 K in 9 ps and then to 100 K, and relaxed it. r²SCAN at 500 eV (PAW, Γ point, dipole correction) then relaxed it for up to 12 steps, towards 0.12 eV/Å. Atoms tagged 0 stayed where the potentials put them, and those tagged 2 moved as one body. The undoped stacks' and crystalline oxides' values were calculated beforehand in the DFT code, with the same PAW files. A threshold shift is the vacuum step of a blank, which is the same stack with a layer of HfO₂, less this stack's.", "check_against_measurements": "This method missed its check: for six elements, differences between mean shifts were 0.32 V off, where 0.25 was allowed and predicting no change gives 0.44. That supports a large change's direction, and not its size. The other quantities are unchecked. No measured shift was compared for Ce. Measured with Ti alone, in other stacks: about +0.25 V for 1 nm of its oxide (Maeng et al., Applied Physics Letters 96, 082905, 2010).", "limits": "There is no silicon channel, gate metal or fixed charge, and the layer was put at the interface by hand. The potentials have no explicit long-range electrostatics. PET-MAD's energies favour large dipoles more than r²SCAN's do, so it probably exaggerates differences between layers. The slab's free faces can set its gap. The melt's height is fixed by an assumed volume for each oxide, which the added thickness mostly repeats.", "note": "This is one small glass. Its step scatters from glass to glass by 0.6 to 1.2 V, depending on the layer, so only the mean of many is a prediction. A state's shares are as the DFT code divides it among the atoms, and another division would give other shares.", "zero_of_the_shifts": "The blank only adds HfO₂ to HfO₂, which should shift nothing, yet its vacuum step lies 0.26 ± 0.05 V from that of the stack with no layer, for an unknown cause. So the zero of these shifts is unsure by about that much, and those from the blank were mostly more negative than the measured ones.", "threshold_shift_of_all_cells_V": {"mean": -0.348, "standard_error": 0.055, "cells": 124, "mean_from_the_stack_with_no_layer": -0.085}, "r2SCAN": {"vacuum_step_hafnia_less_silica_eV": -0.449, "slab_gap_eV": 1.514, "highest_filled_state_shares": {"O": 0.96, "Si": 0.0, "Hf": 0.04, "Ce": 0.0, "Ti": 0.0}, "lowest_empty_state_shares": {"O": 0.04, "Si": 0.0, "Hf": 0.0, "Ce": 0.95, "Ti": 0.0}, "threshold_shift_V": -0.696, "largest_force_left_eV_per_angstrom": 0.628, "dopants": {"Ce": {"effective_coordination_number": 4.89, "oxygen_bond_angstrom": 2.211, "share_of_its_oxygens_on_Si": 0.25, "share_of_its_oxygens_on_Hf": 0.65}, "Ti": {"effective_coordination_number": 4.36, "oxygen_bond_angstrom": 1.892, "share_of_its_oxygens_on_Si": 0.06, "share_of_its_oxygens_on_Hf": 0.75}}, "Si_O_Si_bridges": 45, "oxygens_on_one_Si": 6, "O_O_bonds": 0}, "structure_from_the_learned_potentials": {"cell_angstrom": [10.5, 10.5, 29.0], "elements": "O O O O O O O O O Si O O Si Si O Si Si Si O O O O O O O Si O O O O O Si O O O O O O O O O O Si Si Si O Si O O O Si O O O Si Si O O Si Si Si O Si O Si Si O O Si O Si Si O Hf O O Hf Hf Hf O O Hf Hf O O O O Hf O O O O Hf Hf Hf Hf Hf O O O O Hf Hf O O O Hf O Hf O O O Hf Hf O O Hf O O Hf O Hf O O O Hf Hf O O O O O O Hf O O O O O O O O O O Ce O O Ce O O O Ti O O Ti Ti O Ce O Ce O O O O O Ti O O", "tags": "011011101101010001010010001001110010000111001101111111010001000001001111211122121221111211221111112221122222122211212222221212211111221222121111111111111111111111111111", "positions_angstrom": [[2.528, 2.356, 7.643], [0.511, 0.696, 13.203], [9.032, 0.892, 10.098], [9.384, 2.866, 5.37], [5.167, 10.113, 12.821], [8.575, 6.322, 14.955], [9.773, 2.185, 15.465], [5.701, 1.542, 8.028], [4.119, 2.16, 10.044], [3.256, 7.552, 9.404], [9.777, 0.232, 5.639], [2.521, 7.361, 10.83], [1.121, 2.605, 8.417], [1.773, 1.658, 13.393], [4.651, 5.591, 5.1], [5.046, 5.304, 8.254], [5.757, 1.38, 6.415], [8.644, 9.897, 9.541], [10.267, 6.33, 7.455], [8.776, 3.386, 11.297], [6.161, 8.542, 7.757], [0.676, 4.146, 8.26], [6.618, 8.063, 20.062], [8.3, 8.687, 6.088], [2.06, 7.514, 8.24], [2.782, 2.344, 6.024], [1.498, 3.3, 13.435], [6.246, 7.569, 5.314], [6.214, 5.723, 7.222], [8.322, 6.159, 11.771], [8.898, 8.65, 10.637], [9.243, 4.94, 11.198], [2.756, 3.814, 5.336], [6.211, 10.37, 5.941], [6.648, 2.151, 10.486], [10.495, 1.789, 7.575], [9.468, 9.701, 8.094], [2.093, 6.323, 5.931], [4.251, 1.66, 5.802], [4.301, 8.86, 9.517], [1.409, 2.127, 9.925], [6.595, 7.479, 10.127], [6.706, 8.83, 6.26], [8.045, 3.649, 5.956], [2.696, 7.418, 12.46], [2.602, 4.024, 11.225], [3.29, 5.213, 5.919], [8.566, 9.845, 15.208], [1.881, 5.827, 17.892], [4.39, 6.402, 9.228], [2.745, 2.453, 10.806], [5.645, 4.048, 9.059], [6.985, 9.963, 9.574], [0.194, 5.022, 11.881], [1.117, 7.121, 6.969], [8.167, 1.878, 11.078], [1.428, 1.684, 5.375], [7.371, 4.934, 5.128], [9.78, 4.975, 8.222], [1.646, 4.576, 12.431], [6.162, 5.963, 5.617], [6.855, 2.518, 5.98], [9.676, 9.382, 6.523], [8.59, 4.231, 7.396], [10.389, 1.69, 5.943], [5.931, 8.729, 9.309], [3.717, 4.89, 7.449], [0.492, 8.458, 6.278], [7.747, 7.608, 11.268], [9.258, 5.361, 9.654], [5.538, 2.466, 9.346], [5.54, 8.603, 13.231], [3.519, 9.178, 23.9], [8.61, 7.504, 19.848], [0.12, 0.421, 20.306], [3.27, 5.335, 20.102], [1.77, 2.777, 23.47], [1.77, 8.026, 23.468], [1.689, 9.241, 17.081], [7.022, 6.737, 23.836], [10.435, 6.247, 20.126], [3.519, 5.362, 22.369], [5.27, 8.025, 23.468], [7.159, 4.784, 16.419], [1.624, 8.429, 13.095], [6.26, 8.766, 17.526], [7.316, 5.52, 20.222], [0.024, 0.113, 22.369], [7.259, 1.377, 17.305], [1.169, 3.016, 19.494], [0.018, 3.928, 23.893], [5.269, 9.493, 22.08], [2.548, 3.906, 18.61], [5.77, 2.041, 18.698], [1.961, 1.164, 19.77], [9.002, 4.191, 15.462], [5.159, 9.796, 16.283], [4.275, 7.661, 12.786], [0.021, 6.738, 23.836], [3.521, 1.488, 23.842], [1.771, 4.242, 22.078], [5.223, 9.51, 19.562], [1.728, 5.92, 15.873], [8.772, 9.496, 22.076], [1.772, 1.515, 21.888], [8.773, 6.767, 21.882], [8.77, 2.775, 23.463], [0.021, 9.18, 23.894], [7.919, 4.488, 18.494], [7.017, 3.926, 23.889], [5.267, 1.514, 21.882], [7.021, 1.486, 23.833], [8.793, 0.786, 19.48], [1.774, 6.897, 19.715], [5.27, 6.764, 21.884], [4.86, 0.328, 18.034], [5.268, 2.776, 23.463], [8.769, 4.245, 22.075], [8.776, 1.517, 21.88], [0.02, 5.361, 22.368], [1.773, 6.764, 21.885], [7.02, 0.11, 22.367], [3.775, 2.487, 19.292], [3.52, 3.929, 23.896], [9.465, 4.117, 17.354], [7.019, 5.362, 22.368], [3.52, 0.111, 22.374], [0.603, 10.418, 15.862], [7.524, 2.76, 14.699], [6.704, 0.403, 20.03], [3.885, 7.914, 19.5], [4.705, 2.812, 16.711], [1.773, 9.49, 22.076], [8.771, 8.028, 23.464], [8.284, 6.601, 18.103], [3.52, 6.737, 23.84], [0.02, 1.487, 23.84], [5.268, 4.243, 22.073], [3.572, 4.932, 15.637], [7.021, 9.178, 23.893], [8.842, 9.311, 19.128], [6.996, 8.212, 12.566], [5.766, 4.19, 18.459], [7.696, 2.705, 19.393], [5.301, 6.324, 19.528], [2.327, 5.904, 13.102], [2.781, 1.495, 12.108], [10.408, 9.35, 14.124], [0.319, 4.958, 15.078], [3.426, 8.939, 16.306], [0.932, 7.758, 15.806], [0.591, 1.673, 16.693], [7.871, 1.154, 12.468], [1.942, 0.638, 17.842], [3.45, 3.0, 15.42], [5.351, 4.734, 16.632], [5.809, 8.374, 14.831], [7.588, 7.511, 16.171], [6.131, 0.633, 15.095], [5.855, 1.618, 13.197], [9.886, 1.369, 17.93], [5.156, 6.351, 17.257], [1.214, 8.51, 18.83], [2.547, 1.435, 14.807], [3.543, 10.49, 20.313], [7.945, 1.208, 15.656], [4.531, 3.088, 13.936], [1.888, 3.186, 16.751]]}, "structure_after_r2SCAN": {"cell_angstrom": [10.5, 10.5, 29.0], "elements": "O O O O O O O O O Si O O Si Si O Si Si Si O O O O O O O Si O O O O O Si O O O O O O O O O O Si Si Si O Si O O O Si O O O Si Si O O Si Si Si O Si O Si Si O O Si O Si Si O Hf O O Hf Hf Hf O O Hf Hf O O O O Hf O O O O Hf Hf Hf Hf Hf O O O O Hf Hf O O O Hf O Hf O O O Hf Hf O O Hf O O Hf O Hf O O O Hf Hf O O O O O O Hf O O O O O O O O O O Ce O O Ce O O O Ti O O Ti Ti O Ce O Ce O O O O O Ti O O", "tags": "011011101101010001010010001001110010000111001101111111010001000001001111211122121221111211221111112221122222122211212222221212211111221222121111111111111111111111111111", "positions_angstrom": [[2.528, 2.356, 7.643], [0.574, 0.793, 13.385], [9.072, 0.905, 10.154], [9.384, 2.866, 5.37], [5.192, 10.16, 12.843], [9.336, 7.075, 15.022], [10.029, 2.581, 15.574], [5.701, 1.542, 8.028], [4.214, 2.108, 10.186], [3.286, 7.605, 9.38], [9.777, 0.232, 5.639], [2.628, 7.5, 10.841], [1.121, 2.605, 8.417], [1.653, 1.968, 13.441], [4.651, 5.591, 5.1], [5.046, 5.304, 8.254], [5.757, 1.38, 6.415], [8.66, 9.928, 9.553], [10.267, 6.33, 7.455], [8.962, 3.45, 11.302], [6.161, 8.542, 7.757], [0.676, 4.146, 8.26], [6.987, 8.563, 20.187], [8.3, 8.687, 6.088], [2.06, 7.514, 8.24], [2.782, 2.344, 6.024], [1.142, 3.465, 13.074], [6.246, 7.569, 5.314], [6.214, 5.723, 7.222], [8.286, 6.186, 11.765], [8.89, 8.666, 10.619], [9.272, 5.048, 11.132], [2.756, 3.814, 5.336], [6.211, 10.37, 5.941], [6.769, 2.231, 10.44], [10.495, 1.789, 7.575], [9.468, 9.701, 8.094], [2.093, 6.323, 5.931], [4.251, 1.66, 5.802], [4.308, 8.929, 9.441], [1.47, 2.099, 9.911], [6.562, 7.557, 10.176], [6.706, 8.83, 6.26], [8.045, 3.649, 5.956], [2.824, 7.476, 12.471], [2.633, 4.083, 11.08], [3.29, 5.213, 5.919], [8.805, 10.071, 15.298], [2.125, 6.203, 18.106], [4.41, 6.441, 9.196], [2.771, 2.481, 10.829], [5.601, 4.041, 9.07], [7.001, 10.018, 9.546], [0.289, 5.401, 11.585], [1.117, 7.121, 6.969], [8.264, 1.972, 11.114], [1.428, 1.684, 5.375], [7.371, 4.934, 5.128], [9.78, 4.975, 8.222], [1.637, 4.737, 12.208], [6.162, 5.963, 5.617], [6.855, 2.518, 5.98], [9.676, 9.382, 6.523], [8.59, 4.231, 7.396], [10.389, 1.69, 5.943], [5.941, 8.782, 9.302], [3.717, 4.89, 7.449], [0.492, 8.458, 6.278], [7.74, 7.661, 11.294], [9.104, 5.389, 9.576], [5.574, 2.458, 9.363], [5.626, 8.682, 13.327], [3.884, 9.712, 24.052], [8.97, 7.976, 19.963], [0.514, 0.88, 20.442], [3.686, 5.831, 20.248], [2.135, 3.311, 23.621], [2.136, 8.56, 23.619], [2.083, 9.694, 17.192], [7.387, 7.271, 23.988], [10.76, 6.736, 20.25], [3.884, 5.896, 22.521], [5.635, 8.559, 23.62], [7.33, 5.679, 16.037], [1.779, 8.48, 13.158], [6.516, 8.905, 17.533], [7.643, 5.974, 20.4], [0.388, 0.646, 22.52], [7.604, 1.797, 17.204], [1.698, 3.523, 19.668], [0.383, 4.462, 24.045], [5.634, 10.026, 22.232], [3.078, 4.402, 18.758], [6.255, 2.456, 18.693], [2.299, 1.635, 19.869], [9.291, 4.743, 15.442], [5.594, 10.196, 16.338], [4.391, 7.7, 12.89], [0.386, 7.272, 23.988], [3.886, 2.022, 23.994], [2.136, 4.775, 22.23], [5.557, 10.028, 19.801], [2.042, 6.144, 16.089], [9.137, 10.03, 22.228], [2.137, 2.049, 22.04], [9.138, 7.301, 22.033], [9.135, 3.309, 23.614], [0.386, 9.713, 24.045], [8.394, 4.911, 18.782], [7.382, 4.46, 24.041], [5.632, 2.047, 22.034], [7.386, 2.02, 23.984], [9.222, 1.201, 19.599], [2.122, 7.333, 19.845], [5.635, 7.298, 22.036], [5.346, 0.684, 18.142], [5.633, 3.31, 23.615], [9.134, 4.778, 22.226], [9.141, 2.05, 22.032], [0.384, 5.895, 22.519], [2.138, 7.297, 22.036], [7.385, 0.644, 22.519], [4.354, 2.991, 19.304], [3.885, 4.463, 24.047], [9.648, 4.659, 17.312], [7.384, 5.895, 22.519], [3.885, 0.645, 22.525], [0.808, 10.729, 16.062], [7.852, 3.314, 14.787], [7.102, 0.874, 20.144], [4.283, 8.398, 19.633], [5.042, 3.286, 16.669], [2.138, 10.024, 22.228], [9.136, 8.562, 23.616], [8.534, 7.019, 18.274], [3.885, 7.27, 23.991], [0.385, 2.021, 23.991], [5.633, 4.777, 22.225], [3.858, 5.271, 15.451], [7.386, 9.711, 24.044], [9.238, 9.753, 19.192], [7.046, 8.281, 12.609], [6.489, 4.571, 18.278], [8.151, 3.071, 19.5], [5.703, 6.844, 19.584], [2.461, 5.93, 12.93], [2.767, 1.676, 12.235], [10.681, 9.404, 14.37], [0.708, 5.235, 15.116], [3.744, 9.782, 16.178], [1.46, 8.068, 16.009], [0.92, 2.088, 16.73], [7.888, 1.36, 12.534], [2.304, 1.122, 17.924], [3.672, 3.413, 15.459], [5.677, 5.142, 16.564], [5.985, 8.633, 14.908], [7.954, 7.956, 16.221], [6.378, 0.992, 14.987], [5.772, 1.672, 13.031], [10.301, 1.915, 18.091], [4.872, 6.374, 17.543], [1.698, 8.992, 18.989], [2.358, 2.089, 14.896], [3.902, 11.026, 20.452], [8.232, 1.706, 15.531], [4.616, 3.137, 13.904], [2.267, 3.722, 16.897]]}, "run_times": ["melt and quench of 2 cells with the learned potential PET-MAD, 64 runs (168 atoms): 2,435 to 5,540 s each on 4 vCPUs (AMD EPYC, Intel Xeon).", "r²SCAN relaxation, 128 runs (168 atoms): 388 to 6,854 s each on 16 vCPUs (AMD EPYC, Intel Xeon).", "HSE06 single point, 3 runs (168 atoms): 588 to 840 s each on 16 vCPUs (AMD EPYC)."]}